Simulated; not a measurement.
{"formula": "LaScSb", "space_group": "P4/nmm", "property": "magnetic ground state among collinear orders", "method": {"name": "r²SCAN+rVV10", "program": "dft", "known_error": "On metals with no moment on V to Ni or in an f shell in our tests, it told rightly whether a magnet has a net moment or is an antiferromagnet in 4 of 7, gave moments to 7 of 18 that have no magnetic order, and made weak magnets' moments several times too large. Its competing phases and elements may have used any of our builds. Put on one zero, their energies agreed within 0.13 meV per atom in nine of ten, but about one magnetic run in fifty ended in another state."}, "notes": ["The moments are spins alone, and a site's is that within a sphere whose radius is about 0.4 of its atom's shortest bond.", "The values with spin–orbit coupling rest on a further run, with no atom moved and the spins started along c. All the others leave it out.", "The polarisation is averaged over about 0.1 eV.", "r²SCAN+rVV10 can give a metal moments that are too large, or that the real one lacks, and can choose the wrong order."], "caution": "Some of these results are doubtful; see the notes after them.", "structure": {"origin_choice": 2, "cell": {"a": 4.435, "c": 8.655}, "sites": [["La", "2c", 0.25, 0.25, 0.3556], ["Sc", "2a", 0.75, 0.25, 0], ["Sb", "2c", 0.25, 0.25, 0.7602]], "relaxed_in": "r²SCAN+rVV10", "starting_structure": "a calculated one from the Alexandria database"}, "values": {"magnetic_order": "ferromagnetic", "kind_of_order_is_decided_in_this_method": false, "net_moment_μB_per_formula_unit": 0.97, "magnetisation_T": 0.13, "site_moments_μB": {"La": 0.21, "Sc": 0.29}, "spin_polarisation_at_fermi_level_percent": 58, "with_spin_orbit": {"sizes_of_spin_moments_μB": {"La": 0.21, "Sc": 0.29}, "net_spin_moment_μB_per_formula_unit": 0.97}, "without_it_on_the_same_k_points": {"sizes_of_spin_moments_μB": {"La": 0.21, "Sc": 0.29}, "net_spin_moment_μB_per_formula_unit": 0.97}, "list_of_orders": [{"order": "parallel spins", "energy_meV_per_magnetic_atom": 0}, {"order": "parallel spins (no moment on La)", "energy_meV_per_magnetic_atom": 0.3}, {"order": "spins opposed in none of the Sc–Sc pairs at 3.14 Å, half of the La–Sc pairs at 3.79 Å, none of the Sc–Sc pairs at 4.44 Å and all of the La–La pairs at 6.91 Å", "energy_meV_per_magnetic_atom": 2.5}, {"order": "La opposed to Sc (spins opposed in none of the Sc–Sc pairs at 3.14 Å, all of the La–Sc pairs at 3.79 Å, none of the Sc–Sc pairs at 4.44 Å and none of the La–La pairs at 6.91 Å)", "energy_meV_per_magnetic_atom": 4.4}]}, "ground_state": {"method": "r²SCAN+rVV10", "program": "dft", "energy_above_hull_meV_per_atom": 7}, "notes_on_the_results": {"notes": ["By their coarse meshes of k-points, the list's energies can be several meV off.", "The crystal lies 7 meV per atom above another structure of this formula, one from the Materials Project in space group I4/mmm.", "The magnetic order is undecided, since the lowest states are too close to rank with confidence. One of them has opposed spins and no net moment, and the values are for another.", "This is the lowest state found from 14 collinear starts. The list's distances and energies, per La or Sc atom, are from rougher runs with fewer k-points, on the structure relaxed from parallel spins. With the two compared states relaxed and with the full k-points, the best other state lies 1.8 meV per La or Sc atom higher. The list leaves out further states, from +10.4 up."]}}